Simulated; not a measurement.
{"formula": "Sc3WFe8", "space_group": "R3m", "property": "plasma frequency and Fermi velocity", "method": {"name": "r²SCAN", "program": "The DFT code and BoltzTraP2 26.3.1", "known_error": "In our tests on 28 metals, its plasma frequencies missed the measured ones by 13% in the median and were mostly too high, most of all in the magnets Fe and FeSn, at 1.7 and 2.6 times the measured."}, "notes": ["BoltzTraP2 interpolated the bands from 132 irreducible k-points. The sums over the Fermi surface are at 300 K, without spin–orbit coupling. The plasma frequency is Drude's, unscreened. All electrons are taken to have one mean free path λ, which isn't calculated. Correlations that make electrons heavier are left out.", "These are the figures of the magnetic order that is given, and can change much with that order.", "The remaining notes are on the crystal's structure and ground state.", "r²SCAN puts the magnetic metals Cr, Fe and Co too low in energy beside many of their compounds, so one that has been made can seem unstable, most of all where that element is among its competing phases.", "The magnetic orders were compared without spin–orbit coupling, which is strong on W, and can change which is lowest.", "r²SCAN can give a metal moments that are too large, or that the real one lacks, and can choose the wrong order."], "structure": {"cell": {"a": 4.922, "c": 24.1}, "sites": [["Sc", "3a", 0, 0, 0], ["Sc", "3a", 0, 0, 0.1255], ["Sc", "3a", 0, 0, 0.5012], ["W", "3a", 0, 0, 0.6252], ["Fe", "3a", 0, 0, 0.3126], ["Fe", "3a", 0, 0, 0.8129], ["Fe", "9b", 0.1657, 0.8343, 0.898], ["Fe", "9b", 0.1674, 0.8326, 0.3942]], "relaxed_in": "r²SCAN", "starting_structure": "a calculated one from the Alexandria database"}, "values": {"plasma_frequency_eV": 2.5, "rms_fermi_velocity_1e5_m_per_s": 2.44, "resistivity_times_mean_free_path_1e-16_ohm_m2": 21.1, "lowest_plasma_frequency_eV": 2.17, "highest_plasma_frequency_eV": 2.65, "resistivity_times_mean_free_path_along_best_axis_1e-16_ohm_m2": 19.1, "resistivity_times_mean_free_path_along_worst_axis_1e-16_ohm_m2": 26.5, "spin_polarisation_of_current_percent": -13}, "ground_state": {"method": "r²SCAN", "program": "dft", "energy_above_hull_meV_per_atom": 61, "magnetic_order": "ferrimagnetic"}, "notes_on_the_results": {"notes": ["The plasma frequency is 2.65 eV in the ab plane and 2.17 along c, with a root mean square of 2.50.", "The resistivity times λ is 19.1 × 10⁻¹⁶ Ω m² in the ab plane and 26.5 along c, with a harmonic mean of 21.1.", "The mean plasma frequency is 1.65 eV for the majority spin and 1.88 eV for the minority spin, which add in squares. In these sums the two spins have 0.31 and 0.26 states per eV and atom, with root-mean-square velocities of 2.19 and 2.72 × 10⁵ m/s. With one relaxation time, the current's spin polarisation is 13%, in favour of the minority spin."]}, "run_times": {"this_property": ["r²SCAN single point with band energies, 3 runs (12 atoms, 500 k-points, spin-polarised): from 30 s (bands at 58 k-points) to 80 s (bands at 320 k-points) on 16 vCPUs (AMD EPYC), summing to 2.5 min.", "BoltzTraP2, band interpolation and Boltzmann transport, 2 runs (12 atoms, 15 bands): 5 s (58 irreducible k-points) and 7 s (132 irreducible k-points) on 4 vCPUs (AMD EPYC).", "Together these used 40 vCPU-minutes."]}}